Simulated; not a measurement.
{"formula": "Au3InAl", "space_group": "P2_1/m", "property": "Bader charges", "method": {"name": "r²SCAN, with Bader's analysis of the density", "program": "our DFT code", "known_error": "In our tests on over 100 crystals, our DFT code's and VASP's mean charges of an element differed by 0.01 e in the median, and by about 0.3 e at most, in perchlorates, where our DFT code's match a calculation with all the electrons."}, "notes": ["Sites are numbered by element in the order of the structure's list, and are given only where an element's atoms differ by 0.05 e or more.", "A Bader charge is not an oxidation state: in a salt it's usually smaller, and in an alloy it also counts how the atoms share the space.", "Our own script averages the atoms' charges, and gives any maximum of the density on a bond between two like atoms of a non-metal or metalloid to those atoms.", "Electrons between the atoms, as in an electride, count as an atom's unless the density has a maximum there.", "The values leave out spin–orbit coupling."], "structure": {"cell": {"a": 5.4, "b": 4.358, "c": 8.08, "beta": 90.77}, "sites": [["Au", "2e", 0.0521, 0.25, 0.2226], ["Au", "2e", 0.1569, 0.25, 0.5783], ["Au", "2e", 0.6584, 0.25, 0.9446], ["In", "2e", 0.5369, 0.25, 0.3392], ["Al", "2e", 0.1628, 0.25, 0.9023]], "relaxed_in": "r²SCAN", "starting_structure": "a calculated one from the Alexandria database"}, "values": {"mean_charges_e": {"Au": -0.92, "In": 0.79, "Al": 1.98}, "charges_of_unlike_sites_e": {"Au1": -0.97, "Au2": -0.73, "Au3": -1.06}, "mean_basin_volumes_Å3": {"Au": 23.3, "In": 18.9, "Al": 6.3}}, "ground_state": {"method": "r²SCAN", "program": "our DFT code", "energy_above_hull_meV_per_atom": 48, "magnetic_order": "none"}, "run_times": {"this_property": ["Our DFT code, r²SCAN single point with Bader charges (10 atoms, 480 k-points): 15 s on 16 vCPUs (AMD EPYC)."]}}